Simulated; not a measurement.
{"material": "amorphous Ta₂O₅", "defect": "Ag in place of Ta", "method": "These results are calculated by density functional theory, in the hybrid HSE06 unless a key names another functional. The film is modelled by 6 periodic cells, with no surface, which were chosen from 8 for a low energy and a wide gap. First the learned potential PET-MAD-S 1.6 quenched them from the melt at about 70 K/ps, with springs to keep hot anions from pairing. r²SCAN then aged each by keeping whichever of over 100 local disturbances lowered it, and r²SCAN+rVV10 relaxed it to zero stress. Plain r²SCAN then relaxed its atoms once more. Each site is a random Ta atom of a cell. The film only relaxes about the defect, and isn't melted or annealed with it, so an impurity that was there during growth may be bonded otherwise. Our plane-wave PAW DFT code relaxed each charge at fixed volume and spin, first in r²SCAN (500 eV) from distorted starts and from the neighbouring charges' structures, and then in HSE06 (450 eV) from the best of those, at Γ. Spin–orbit coupling and zero-point motion are left out. Charged cells have Kumagai and Oba's correction, and vertical levels that of Gake et al., both in our own code, with the film's dielectric constants from perturbation theory in r²SCAN, at Γ in one to three of its cells.", "known_error": "In our tests, mostly on vacancies, H and main-group guests in oxides and nitrides, a site's thermodynamic level in HSE06 moved by 0.05 eV in VASP at the same structures (root mean square), by 0.2 in a cell four times as large, and by 0.2 with 60% more starts, which moved a mean of six sites by 0.1. Most hardly moved, and a few by 1 eV or more. Those starts moved HSE06's vertical levels by 0.4 eV, and formation energies in both HSE06 and r²SCAN by 0.2, apart from two sites in Si₃N₄. Where we compared them, HSE06's gaps of such cells lay from about 1.5 eV under measured ones (SiO₂ and AlN) to about 1 over (Nb₂O₅), so whether a level near an edge is in a real film's gap isn't settled.", "check_against_measurements": "In HSE06, eleven vertical levels in amorphous oxides were 0.9 eV from measured absorption, photoemission and detrapping energies (root mean square), which misses our bar of 0.6, though an absorption also has the attraction that these leave out. The error in a change was 1.2 eV, against 2.1 for predicting none. HSE06's thermodynamic levels in two silicate glasses failed against redox potentials in melts: under 80% of pairs were in order, and changes were worse than predicting none. A melt compensates each charge and these cells don't, and the errors follow the defect's charge, by about 1 eV for each unit.", "definitions": "A level is the Fermi level at which two relaxed charges are equal in energy, whatever barrier lies between them. A vertical level keeps the atoms of its first charge, and has no attraction between electron and hole. Each method's edges are its own highest filled and lowest empty levels of the same cell with nothing added. They can be tail states, and they and the film's own traps can lie on the miscoordinated atoms that a fast quench leaves. U is the level at which a charge gains an electron less that at which it loses one. It is given only at sites where every carrier is on or beside the defect, and the spin on the Ag changes in both steps with no bond between anions made or broken, so its mean needn't be the difference of the mean levels. A carrier counts as spread if under about half of it lies in a sphere of 15 atoms' volume. So small a cell can't hold a shallow, hydrogen-like state. A state with no unpaired electron is spin-restricted. Each method has its own state of each charge, which is the lowest that it found, except that one with a spread carrier has to be 0.7 eV lower to count, and one with a carrier trapped elsewhere 0.5 eV. Charges that weren't tried can be lower, as the film itself can trap further carriers. A bond is any contact within 0.45 Å of the covalent radii's sum that no third atom bridges at over 80°. Formation energies have the Fermi level at the method's own valence edge, and exchange atoms with fcc Ag and bcc Ta. They leave out what the glass itself gained, where undoing the defect shows a gain. If the Ag held all the change, its formal valence would be the charge plus 5. An atom's spin or share is that in its Voronoi cell.", "charges_tried": ["0", "−1", "−2", "−3", "−4"], "site": "5 of 6", "place_angstrom": [5.53, 8.94, 0.55], "bonds_of_the_Ta_that_was_there_in_r2scan": "O at 1.92, O at 1.94, O at 1.96, O at 1.99, O at 2.05, O at 2.08 Å", "the_host_cells_atoms_by_number_of_bonds_in_r2scan": {"O": {"2": 46, "3": 28, "4": 1}, "Ta": {"5": 4, "6": 22, "7": 4}}, "structure_before_relaxing_made_from_the_r2scan_host": {"lattice_angstrom": [[11.188, -0.169, 0.145], [-0.169, 11.082, -0.002], [0.145, -0.003, 11.201]], "positions_angstrom": {"O1": [6.1, 0.51, 3.44], "O2": [3.11, 2.19, 7.35], "O3": [4.38, 4.87, 0.02], "O4": [6.13, 5.09, 5.58], "O5": [0.82, 10.47, 2.0], "O6": [4.6, 9.61, 4.82], "O7": [9.09, 10.78, 1.97], "O8": [0.57, 0.98, 8.39], "O9": [0.73, 4.13, 7.54], "O10": [9.71, 7.68, 3.4], "O11": [3.5, 2.63, 1.59], "O12": [9.59, 8.35, 9.29], "O13": [4.01, 9.97, 1.25], "O14": [8.76, 10.92, 9.41], "O15": [4.6, 9.09, 10.07], "O16": [3.33, 5.51, 2.93], "O17": [3.1, 0.1, 9.02], "O18": [5.71, 1.5, 1.23], "O19": [4.59, 2.23, 10.13], "O20": [6.05, 4.83, 8.09], "O21": [6.39, 0.8, 9.21], "O22": [9.71, 0.14, 6.88], "O23": [9.81, 6.3, 5.38], "O24": [10.11, 3.0, 6.06], "O25": [3.86, 6.84, 5.2], "O26": [0.37, 4.98, 4.87], "O27": [10.15, 3.55, 3.37], "O28": [6.95, 10.17, 12.5], "O29": [2.79, 3.98, 9.33], "O30": [-0.03, 6.55, 7.56], "O31": [8.14, 2.35, 8.05], "O32": [9.14, 8.61, 0.85], "O33": [0.93, 9.66, 8.52], "O34": [7.57, 3.11, 5.21], "O35": [7.09, 9.66, 7.77], "O36": [0.01, 6.6, 10.35], "O37": [0.49, 1.55, 3.14], "O38": [0.89, 6.17, 2.88], "O39": [8.79, 1.08, 3.94], "O40": [1.52, 7.44, 5.15], "O41": [5.89, 5.18, 2.36], "O42": [2.36, 9.25, 3.44], "O43": [8.45, 7.59, 7.0], "O44": [1.82, 1.86, 10.88], "O45": [2.09, 7.64, 9.39], "O46": [1.74, 10.23, 5.74], "O47": [2.69, 7.3, 1.06], "O48": [7.92, 6.28, 9.79], "O49": [4.79, 10.83, 7.16], "O50": [7.19, 0.45, 6.14], "O51": [6.9, 3.79, 10.48], "O52": [0.43, 8.21, 1.3], "O53": [1.65, 4.66, 0.56], "O54": [2.71, 4.32, 5.5], "O55": [5.72, 6.98, 11.16], "O56": [10.16, 5.57, 1.59], "O57": [7.99, 1.14, 0.3], "O58": [3.09, 0.8, 3.71], "O59": [7.5, 2.82, 2.52], "O60": [0.53, 1.07, 5.44], "O61": [8.24, 5.35, 3.58], "O62": [7.25, 9.03, 10.39], "O63": [5.06, 3.07, 3.88], "O64": [3.33, 8.65, 7.23], "O65": [7.87, 9.23, 5.02], "O66": [10.68, -0.37, -0.19], "O67": [5.18, 7.85, 2.11], "O68": [5.91, 7.12, 8.54], "O69": [3.61, 5.64, 7.52], "O70": [5.64, 2.48, 7.24], "O71": [10.62, 9.77, 4.23], "O72": [2.04, 9.85, 10.88], "O73": [10.64, 8.9, 6.71], "O74": [8.71, 4.79, 7.34], "O75": [5.92, 7.94, 6.22], "Ta76": [8.67, 10.23, 11.2], "Ta77": [4.54, 1.67, 2.87], "Ta78": [6.48, 2.0, 10.72], "Ta79": [6.83, 4.14, 3.71], "Ta80": [2.9, 3.38, -0.1], "Ta81": [3.0, 8.69, 5.35], "Ta82": [2.57, 3.99, 7.44], "Ta83": [1.21, 0.3, 10.06], "Ta84": [7.77, 7.99, 8.67], "Ta85": [10.18, 5.46, 3.55], "Ta86": [0.65, 6.26, 0.85], "Ta87": [8.11, 0.46, 7.83], "Ta88": [3.06, 9.19, 9.05], "Ta89": [11.35, 10.69, 7.07], "Ta90": [5.21, 6.3, 6.72], "Ta91": [6.24, 5.57, 9.9], "Ta92": [4.51, 6.12, 1.58], "Ta93": [7.18, 3.6, 6.96], "Ta94": [10.26, 9.18, 2.29], "Ta95": [4.57, 1.22, 8.19], "Ta96": [10.3, 2.02, 4.45], "Ta97": [7.61, 0.88, 2.38], "Ta98": [10.47, 4.8, 6.7], "Ta99": [0.14, 7.77, 8.89], "Ta100": [9.44, 8.26, 5.37], "Ta101": [1.36, 0.01, 3.9], "Ta102": [2.2, 5.79, 4.43], "Ta103": [6.16, 9.85, 5.91], "Ta104": [2.3, 9.15, 1.49], "Ag105": [5.53, 8.94, 0.55]}}, "gap_in_hse06_ev": 4.89, "gap_in_r2scan_ev": 3.77, "levels": [{"charges": "0/−1", "above_valence_edge_in_hse06_ev": 1.72, "below_conduction_edge_in_hse06_ev": 3.17, "above_valence_edge_in_r2scan_ev": 0.78, "notes_on_hse06": ["Here the spin changes on the atoms beside the Ag, and hardly on the Ag itself."]}, {"charges": "−1/−2", "above_valence_edge_in_hse06_ev": 1.21, "below_conduction_edge_in_hse06_ev": 3.68, "above_valence_edge_in_r2scan_ev": 0.45, "notes_on_hse06": ["Here the spin changes on the atoms beside the Ag, and hardly on the Ag itself."]}, {"charges": "−2/−3", "above_valence_edge_in_hse06_ev": 1.96, "below_conduction_edge_in_hse06_ev": 2.93, "above_valence_edge_in_r2scan_ev": 1.32}, {"charges": "−3/−4", "above_valence_edge_in_hse06_ev": 2.52, "below_conduction_edge_in_hse06_ev": 2.37, "above_valence_edge_in_r2scan_ev": 1.88}, {"charges": "0/−2", "above_valence_edge_in_hse06_ev": 1.46, "below_conduction_edge_in_hse06_ev": 3.42, "above_valence_edge_in_r2scan_ev": 0.61}], "vertical_levels": [{"from_charge": "0", "to_charge": "−1", "above_valence_edge_in_hse06_ev": 3.1, "below_conduction_edge_in_hse06_ev": 1.79}, {"from_charge": "−1", "to_charge": "−2", "above_valence_edge_in_hse06_ev": 2.47, "below_conduction_edge_in_hse06_ev": 2.42}, {"from_charge": "−2", "to_charge": "−3", "above_valence_edge_in_hse06_ev": 3.31, "below_conduction_edge_in_hse06_ev": 1.58}, {"from_charge": "−3", "to_charge": "−2", "above_valence_edge_in_hse06_ev": 0.88, "below_conduction_edge_in_hse06_ev": 4.01}, {"from_charge": "−3", "to_charge": "−4", "above_valence_edge_in_hse06_ev": 3.87, "below_conduction_edge_in_hse06_ev": 1.02}, {"from_charge": "−4", "to_charge": "−3", "above_valence_edge_in_hse06_ev": 1.25, "below_conduction_edge_in_hse06_ev": 3.64}], "u_by_charge_in_hse06_ev": {"−3": 0.56}, "states_in_hse06": [{"charge": "0", "unpaired_electrons": 0, "carriers": "on or beside the defect", "lowest_of_the_charges_tried_at_fermi_levels": "below 1.46 eV", "formation_energy_in_r2scan_ev": 12.42, "bonds_of_the_added_Ag": "O at 1.93, O at 1.94, O at 1.96, O at 1.98 Å", "new_bonds_between_anions": ["O13–O67 at 1.43 Å"], "other_minima": [{"uncorrected_energy_over_this_in_hse06_ev": -0.39, "unpaired_electrons": 0, "carriers": "some trapped elsewhere in the film"}, {"uncorrected_energy_over_this_in_hse06_ev": 0.15, "unpaired_electrons": 0}], "unpaired_electrons_tried_in_either_method": [0, 2, 4], "starts": {"HSE06": 3, "r²SCAN": 36}, "largest_force_ev_per_angstrom": 0.037, "relaxed_positions_of_atoms_that_moved_over_0.15_angstrom": {"O3": [4.08, 4.65, 0.45], "O11": [3.35, 2.38, 1.59], "O12": [9.66, 8.48, 9.24], "O13": [4.23, 9.54, 1.52], "O14": [8.82, 11.12, 9.45], "O15": [4.59, 8.83, 9.98], "O16": [3.3, 5.65, 3.01], "O18": [5.63, 1.36, 1.2], "O28": [7.16, 10.15, 12.58], "O41": [5.81, 5.48, 2.54], "O47": [2.48, 7.01, 0.88], "O48": [8.19, 6.37, 9.76], "O53": [1.34, 4.4, 0.59], "O55": [5.78, 6.68, 11.28], "O59": [7.34, 2.86, 2.47], "O62": [7.4, 9.19, 10.29], "O63": [4.95, 3.15, 3.79], "O67": [4.19, 8.26, 2.15], "O68": [6.09, 7.15, 8.61], "O72": [2.17, 9.74, 10.98], "Ta76": [8.77, 10.35, 11.21], "Ta80": [2.74, 3.27, -0.03], "Ta84": [7.87, 8.09, 8.6], "Ta86": [0.55, 6.1, 0.85], "Ta91": [6.56, 5.66, 9.9], "Ta104": [2.23, 8.86, 1.52], "Ag105": [5.68, 9.44, 0.17]}}, {"charge": "−1", "unpaired_electrons": 1, "carriers": "on or beside the defect", "formation_energy_in_r2scan_ev": 13.19, "correction_included_in_hse06_ev": 0.09, "bonds_of_the_added_Ag": "O at 1.94, O at 1.96, O at 1.96, O at 2.05 Å", "atoms_with_most_spin": [{"atom": "O13", "spin": 0.85, "from_the_added_atom_angstrom": 2.0, "bonds": "Ag at 2.05, Ta at 2.13 Å"}, {"atom": "O67", "spin": 0.13, "from_the_added_atom_angstrom": 2.7, "bonds": "Ta at 1.96, Ta at 2.00 Å"}], "other_minima": [{"uncorrected_energy_over_this_in_hse06_ev": -0.45, "unpaired_electrons": 1, "carriers": "some trapped elsewhere in the film"}, {"uncorrected_energy_over_this_in_hse06_ev": -0.13, "unpaired_electrons": 1, "carriers": "some trapped elsewhere in the film"}, {"uncorrected_energy_over_this_in_hse06_ev": 0.27, "unpaired_electrons": 1}, {"uncorrected_energy_over_this_in_hse06_ev": 0.46, "unpaired_electrons": 1}, {"uncorrected_energy_over_this_in_hse06_ev": 0.47, "unpaired_electrons": 3, "carriers": "some trapped elsewhere in the film"}, {"uncorrected_energy_over_this_in_hse06_ev": 0.8, "unpaired_electrons": 3}], "unpaired_electrons_tried_in_either_method": [1, 3], "starts": {"HSE06": 10, "r²SCAN": 34}, "largest_force_ev_per_angstrom": 0.018, "relaxed_positions_of_atoms_that_moved_over_0.15_angstrom": {"O3": [4.02, 4.66, 0.49], "O11": [3.32, 2.28, 1.54], "O12": [9.63, 8.52, 9.28], "O13": [3.98, 10.27, 1.31], "O15": [4.53, 8.84, 10.03], "O28": [7.12, 10.22, 12.57], "O30": [-0.17, 6.5, 7.62], "O34": [7.41, 3.1, 5.16], "O41": [5.83, 5.54, 2.6], "O45": [2.03, 7.48, 9.24], "O47": [2.45, 6.96, 0.83], "O48": [8.2, 6.38, 9.73], "O52": [0.49, 8.13, 1.45], "O53": [1.29, 4.39, 0.56], "O55": [5.78, 6.57, 11.27], "O56": [10.03, 5.63, 1.65], "O63": [4.97, 3.11, 3.69], "O67": [4.18, 8.1, 1.96], "O68": [6.07, 7.14, 8.59], "O72": [2.11, 9.67, 10.92], "Ta80": [2.77, 3.32, -0.02], "Ta86": [0.58, 6.12, 0.87], "Ta91": [6.57, 5.65, 9.87], "Ta104": [2.39, 8.85, 1.49], "Ag105": [5.56, 9.6, 0.19]}}, {"charge": "−2", "unpaired_electrons": 0, "carriers": "on or beside the defect", "lowest_of_the_charges_tried_at_fermi_levels": "above 1.46 eV and below 1.96 eV", "formation_energy_in_r2scan_ev": 13.64, "correction_included_in_hse06_ev": 0.29, "bonds_of_the_added_Ag": "O at 1.94, O at 1.95, O at 2.00, O at 2.03 Å", "other_minima": [{"uncorrected_energy_over_this_in_hse06_ev": 0.55, "unpaired_electrons": 2}], "unpaired_electrons_tried_in_either_method": [0, 2], "starts": {"HSE06": 4, "r²SCAN": 25}, "largest_force_ev_per_angstrom": 0.026, "relaxed_positions_of_atoms_that_moved_over_0.15_angstrom": {"O2": [3.08, 1.96, 7.26], "O3": [4.17, 4.88, 0.03], "O6": [4.73, 9.38, 4.92], "O7": [9.22, 10.94, 1.97], "O8": [0.68, 0.88, 8.4], "O9": [0.59, 3.97, 7.49], "O12": [9.74, 8.46, 9.39], "O13": [3.91, 10.34, 1.28], "O14": [8.81, 11.07, 9.47], "O16": [3.23, 5.31, 2.88], "O17": [3.19, -0.02, 9.09], "O28": [7.14, 10.32, 12.65], "O29": [2.72, 3.77, 9.22], "O32": [9.24, 8.73, 0.9], "O34": [7.39, 3.12, 5.2], "O35": [7.15, 9.71, 7.9], "O41": [5.78, 5.52, 2.63], "O43": [8.6, 7.71, 7.09], "O45": [2.1, 7.46, 9.24], "O47": [2.54, 7.1, 0.79], "O48": [7.47, 6.55, 9.49], "O51": [6.74, 3.91, 10.42], "O52": [0.54, 8.2, 1.48], "O53": [1.45, 4.55, 0.45], "O54": [2.52, 4.04, 5.35], "O55": [5.8, 6.85, 11.47], "O56": [10.1, 5.71, 1.62], "O57": [8.02, 1.31, 0.3], "O59": [7.42, 2.96, 2.52], "O62": [7.36, 9.21, 10.47], "O63": [4.98, 3.12, 3.72], "O65": [7.82, 9.1, 5.1], "O67": [4.13, 8.0, 2.3], "O68": [4.76, 6.72, 8.84], "O69": [3.33, 5.37, 7.29], "O72": [2.06, 9.62, 10.86], "O73": [10.79, 8.85, 6.71], "O75": [5.91, 7.85, 6.75], "Ta76": [8.76, 10.39, 11.29], "Ta79": [6.69, 4.24, 3.74], "Ta82": [2.42, 3.73, 7.31], "Ta83": [1.32, 0.16, 10.08], "Ta84": [8.01, 8.17, 8.77], "Ta90": [4.99, 6.21, 6.85], "Ta91": [5.8, 5.69, 9.97], "Ta92": [4.38, 6.28, 1.62], "Ta102": [2.2, 5.63, 4.4], "Ta103": [6.2, 9.71, 6.08], "Ta104": [2.54, 9.02, 1.54], "Ag105": [5.56, 9.71, 0.28]}}, {"charge": "−3", "unpaired_electrons": 1, "carriers": "on or beside the defect", "lowest_of_the_charges_tried_at_fermi_levels": "above 1.96 eV and below 2.52 eV", "formation_energy_in_r2scan_ev": 14.97, "correction_included_in_hse06_ev": 0.61, "bonds_of_the_added_Ag": "O at 2.02, O at 2.04, O at 2.17, O at 2.40, O at 2.53 Å", "atoms_with_most_spin": [{"atom": "Ag105", "spin": 0.52}, {"atom": "O28", "spin": 0.15, "from_the_added_atom_angstrom": 2.0, "bonds": "Ta at 2.00, Ag at 2.02, Ta at 2.06 Å"}, {"atom": "O62", "spin": 0.12, "from_the_added_atom_angstrom": 2.2, "bonds": "Ta at 1.98, Ta at 2.00, Ag at 2.17 Å"}], "unpaired_electrons_tried_in_either_method": [1], "starts": {"HSE06": 3, "r²SCAN": 15}, "largest_force_ev_per_angstrom": 0.01, "relaxed_positions_of_atoms_that_moved_over_0.15_angstrom": {"O3": [4.01, 4.72, 0.41], "O7": [9.26, 10.89, 1.92], "O11": [3.3, 2.33, 1.51], "O12": [9.64, 8.53, 9.26], "O13": [3.7, 10.59, 1.58], "O14": [8.76, 11.07, 9.42], "O15": [4.45, 8.76, 10.07], "O28": [7.22, 10.25, 12.59], "O30": [-0.25, 6.46, 7.66], "O32": [9.29, 8.67, 0.83], "O34": [7.35, 3.09, 5.12], "O36": [-0.02, 6.77, 10.46], "O41": [5.81, 5.49, 2.58], "O45": [2.01, 7.45, 9.15], "O47": [2.5, 7.04, 0.81], "O48": [8.21, 6.38, 9.71], "O52": [0.57, 8.22, 1.51], "O53": [1.32, 4.48, 0.56], "O55": [5.84, 6.57, 11.3], "O56": [10.05, 5.73, 1.63], "O58": [3.1, 0.79, 3.91], "O59": [7.46, 2.88, 2.37], "O61": [8.19, 5.21, 3.67], "O62": [7.37, 9.12, 10.34], "O63": [5.03, 2.92, 3.51], "O67": [4.25, 8.1, 1.99], "O68": [6.06, 7.14, 8.6], "O72": [2.06, 9.67, 10.89], "O74": [8.62, 4.78, 7.19], "Ta77": [4.41, 1.33, 2.66], "Ta79": [6.63, 4.05, 3.57], "Ta80": [2.76, 3.37, -0.03], "Ta84": [7.83, 8.13, 8.67], "Ta85": [10.04, 5.48, 3.51], "Ta88": [3.01, 9.04, 9.07], "Ta91": [6.57, 5.65, 9.87], "Ta92": [4.39, 6.23, 1.58], "Ta104": [2.53, 9.06, 1.55], "Ag105": [5.48, 9.58, 0.34]}}, {"charge": "−4", "unpaired_electrons": 0, "carriers": "on or beside the defect", "lowest_of_the_charges_tried_at_fermi_levels": "above 2.52 eV", "formation_energy_in_r2scan_ev": 16.85, "correction_included_in_hse06_ev": 1.03, "bonds_of_the_added_Ag": "O at 2.15, O at 2.17, O at 2.38, O at 2.49 Å", "other_minima": [{"uncorrected_energy_over_this_in_hse06_ev": 0.09, "unpaired_electrons": 0}], "unpaired_electrons_tried_in_either_method": [0, 2], "starts": {"HSE06": 3, "r²SCAN": 13}, "largest_force_ev_per_angstrom": 0.021, "relaxed_positions_of_atoms_that_moved_over_0.15_angstrom": {"O2": [3.12, 1.96, 7.26], "O3": [4.19, 4.87, 0.05], "O4": [5.95, 4.99, 5.6], "O6": [4.75, 9.39, 4.94], "O7": [9.31, 10.91, 2.03], "O9": [0.57, 3.86, 7.43], "O11": [3.38, 2.51, 1.44], "O12": [9.89, 8.37, 9.31], "O13": [3.57, 10.74, 1.73], "O14": [8.81, 11.09, 9.49], "O15": [4.71, 9.01, 9.82], "O16": [3.24, 5.34, 2.83], "O17": [3.18, 0.16, 9.18], "O22": [9.69, -0.15, 6.91], "O24": [9.96, 2.98, 5.94], "O25": [3.88, 6.7, 5.1], "O27": [10.14, 3.57, 3.2], "O28": [7.24, 10.41, 12.57], "O29": [2.7, 3.8, 9.18], "O30": [0.06, 6.34, 7.58], "O32": [9.34, 8.7, 0.91], "O34": [7.36, 3.08, 5.13], "O35": [7.19, 9.62, 7.93], "O36": [0.18, 6.74, 10.34], "O38": [0.88, 5.96, 2.84], "O40": [1.55, 7.28, 5.03], "O41": [5.76, 5.56, 2.62], "O42": [2.29, 9.35, 3.58], "O43": [8.64, 7.7, 7.06], "O45": [2.24, 7.66, 9.16], "O47": [2.56, 7.12, 0.76], "O48": [7.53, 6.46, 9.48], "O49": [4.65, 10.53, 7.5], "O50": [7.01, 0.29, 6.28], "O51": [6.78, 3.88, 10.43], "O52": [0.61, 8.24, 1.56], "O53": [1.48, 4.58, 0.44], "O54": [2.51, 4.0, 5.31], "O55": [5.83, 6.82, 11.45], "O56": [10.1, 5.8, 1.58], "O57": [8.1, 1.39, 0.3], "O58": [3.1, 0.93, 3.96], "O59": [7.41, 2.95, 2.44], "O62": [7.59, 9.08, 10.42], "O63": [4.99, 3.01, 3.54], "O64": [3.28, 8.44, 7.07], "O65": [7.79, 9.09, 5.1], "O67": [4.12, 8.1, 2.26], "O68": [4.79, 6.6, 8.83], "O69": [3.28, 5.37, 7.23], "O72": [2.15, 9.75, 10.92], "O73": [10.9, 8.73, 6.76], "O75": [5.92, 7.75, 6.74], "Ta76": [8.75, 10.32, 11.31], "Ta77": [4.39, 1.43, 2.65], "Ta79": [6.57, 4.14, 3.66], "Ta81": [3.02, 8.53, 5.25], "Ta82": [2.4, 3.69, 7.28], "Ta84": [8.1, 8.11, 8.86], "Ta85": [10.03, 5.51, 3.46], "Ta88": [3.29, 9.29, 8.85], "Ta90": [4.97, 6.14, 6.84], "Ta91": [5.85, 5.64, 9.97], "Ta92": [4.37, 6.34, 1.59], "Ta94": [10.36, 9.26, 2.38], "Ta99": [0.42, 7.72, 8.75], "Ta102": [2.17, 5.59, 4.34], "Ta103": [6.23, 9.6, 6.1], "Ta104": [2.49, 9.17, 1.55], "Ag105": [5.27, 9.54, 0.58]}}]}